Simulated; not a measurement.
{"formula": "La2GaAl3", "space_group": "Pmm2", "property": "optical response and colour of a metal", "method": {"name": "r²SCAN", "program": "dft", "known_error": "In our tests on 21 metals, its reflectance near 633 nm missed the measured one by 4 percentage points in the median, but by 19 to 28 in copper, TiN and AuAl₂, and in an earlier test by 38 in VN."}, "notes": ["The spectrum is that of independent particles, without local fields or spin–orbit coupling. The free electrons' damping isn't calculated, but taken as 0.1 eV. The transitions between bands are smeared by 0.1 eV, and their lifetimes, which would smooth peaks and dips, are left out.", "A reflectance is a flat surface's at normal incidence, and the colour is that of its mirror reflection in daylight. They and ε are means over polarisations. The film is free-standing and has that mean ε, and the sunlight is AM1.5G. The sphere is far smaller than the wavelength, and a value for a range is a mean over photon energy. The dip is the lowest clear local minimum from 390 to 750 nm, and its place is only rough.", "r²SCAN misplaces the f levels of La, so the transitions from or to them are unreliable.", "The lowest plasmon is taken as the first energy at which ε₁ rises through zero with an ε₂ under 2, or under 5 if that zero is sharp. The strongest peak of energy loss can lie far higher. Over 8 eV ε₁ often grazes zero, so the plasmon can be many eV wide, and another zero could have counted. Its energy hasn't been tested against measurement."], "structure": {"cell": {"a": 4.408, "b": 4.498, "c": 7.637}, "sites": [["La", "1a", 0, 0, 0], ["La", "1c", 0.5, 0, 0.4923], ["Ga", "1b", 0, 0.5, 0.3294], ["Al", "1b", 0, 0.5, 0.6592], ["Al", "1d", 0.5, 0.5, 0.1658], ["Al", "1d", 0.5, 0.5, 0.8291]], "relaxed_in": "r²SCAN", "starting_structure": "a calculated one from the Alexandria database"}, "values": {"unscreened_plasma_energy_of_free_electrons_eV": 3.62, "least_unscreened_plasma_energy_over_polarisations_eV": 3.11, "polarisation_of_plasmon_and_onset": "along a", "lowest_plasmon_eV": 12.64, "interband_onset_eV": null, "reflectance_percent": {"450 nm": 49, "550 nm": 46, "633 nm": 46, "650 nm": 46}, "permittivity_at_633_nm": {"ε1": 4.6, "ε2": 16}, "dip_in_reflectance": {"wavelength_nm": 580, "reflectance_percent": 46}, "interband_ε2": {"0.5 eV": 11, "0.75 eV": 12, "1 eV": 15, "1.25 eV": 22, "1.5 eV": 20, "2 eV": 16, "3 eV": 13, "5 eV": 9.6}, "colour_CIELAB": {"L*": 74, "a*": 0, "b*": -3, "C*": 3}, "sunlight_absorbed_by_an_opaque_piece_percent": 50, "daylight_through_a_10_nm_film_percent": 27, "width_of_hyperbolic_range_eV": 0.0, "absorption_of_a_small_sphere_in_water_um2_per_um3": {"400 to 700 nm": 15, "700 to 1350 nm": 5.6}, "mean_interband_ε2_from_800_to_2500_nm": 16}, "ground_state": {"method": "r²SCAN", "program": "dft", "energy_above_hull_meV_per_atom": 15, "magnetic_order": "none"}, "notes_on_the_results": {"notes": ["The free electrons' plasma energy is 3.62 eV (3.9 along a, 3.1 along b and 3.8 along c). The plasmon is given for light polarised along a, where the crystal conducts best. That polarisation's ε₁ first rises through zero at 0.74 eV, but with an ε₂ of 18 that is too damped to count as a plasmon. The lowest zero that is sharp, or has little loss, is the plasmon at 12.64 eV.", "Up to 8 eV, the mean ε₂ of the transitions between bands has local peaks of 23 at 1.3 eV and 11 at 4.7 eV. For light polarised along a, the ε₂ of the transitions between bands is already over 1 at 0.3 eV, the lowest energy that is looked at, so no onset is given. A clear window, in which it stays under 1 just above the plasmon, is looked for only where the plasmon lies under 5 eV.", "At 633 nm, depending on the polarisation, it reflects 45% along a, 49% along b and 45% along c, a contrast of 4 points.", "The absorption of a small sphere of it in water has no strong, clear peak between 0.5 and 5 eV, but rises to 55 μm² per μm³ by 5 eV. The sphere's plasmon needs ε₁ near −3.5 and a small ε₂.", "From 3.06 eV to 3.95 eV, ε₁ is negative for one polarisation and positive for another, and that is the widest of several such stretches. But to count as hyperbolic it has to be larger in size than ε₂ in both, and no such range is 0.05 eV wide. Within that stretch it comes nearest at 3.39 eV, where ε is −3.0 + 12i along a, 2.8 + 11i along b and −3.2 + 12i along c."]}, "run_times": {"this_property": ["r²SCAN single point with independent-particle optics (6 atoms, 392 k-points, 196-point k-mesh for the optics, 90 bands, k·p interpolation between the k-points): 55 s on 4 vCPUs (AMD EPYC)."]}}